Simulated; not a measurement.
{"formula": "Sc6RhSn2", "space_group": "P-62m", "property": "magnetic moments under pressure", "method": {"name": "r²SCAN, from cells of slightly less and more volume with the shape and atoms relaxed, at 0 K", "program": "dft", "known_error": "In our tests of r²SCAN on three strongly magnetic metals, the net moment's fall with pressure was within 12% of the measured one in two of them, but three times too small in YFe₂, and in 29 crystals whose d ln m/d ln V was 1 or more, another meta-GGA found no magnetic order in half, and typically differed by a factor of two in the rest."}, "notes": ["The values leave out spin–orbit coupling.", "The remaining notes are on the crystal's structure and ground state.", "r²SCAN can give a metal moments that are too large, or that the real one lacks, and can choose the wrong order."], "structure": {"cell": {"a": 7.99, "c": 3.654}, "sites": [["Sc", "3f", 0.3936, 0, 0], ["Sc", "3g", 0.757, 0, 0.5], ["Rh", "1a", 0, 0, 0], ["Sn", "2d", "1/3", "2/3", 0.5]], "relaxed_in": "r²SCAN", "starting_structure": "a calculated one from the Alexandria database"}, "values": {"log_moment_slope_with_log_volume": 0.11, "hydrostatic_bulk_modulus_GPa": 78.1}, "ground_state": {"method": "r²SCAN", "program": "dft", "energy_above_hull_meV_per_atom": 32, "magnetic_order": "ferromagnetic"}, "notes_on_the_results": {"notes": ["With 2% less and more volume (steps of 0.02 in ln V), and the shape and atoms relaxed, in the same magnetic order, the pressure changes by +1.62 and −1.50 GPa, which is a bulk modulus of 78.1 GPa. Each 1% of volume changes a by 0.28% and c by 0.43%.", "The integral of the spin density's size, which is 0.41 μB per atom, changes by −0.26% when squeezed and by +0.18% when stretched, so d ln m/d ln V is 0.11. The net moment changes by −0.004 and +0.004 μB per formula unit."]}, "run_times": {"this_property": ["r²SCAN relaxation in a fixed cell, 7 runs (9 atoms, 686 k-points, spin-polarised): from 43 s (2 steps) to 1.7 min (3 steps) on 16 vCPUs (Intel Xeon), summing to 6.8 min."]}}